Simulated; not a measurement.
{"formula": "CsRb(O2)2", "space_group": "C2/m", "property": "band gap", "method": {"name": "HSE06, without phonons or spin–orbit coupling", "program": "dft", "known_error": "We have no test on such magnets, and in our tests on 44 magnetic insulators of 3d metals HSE06 missed the measured gap by 0.7 eV on average."}, "notes": ["The least direct gap is taken within one spin.", "HSE06's band edges were sought on its k-mesh, at points where the ground state's bands lie at or near their edges, and where its own levels pointed to a narrower gap. So a place that symmetry doesn't fix is usually taken from those bands, and is only rough.", "Coordinates of k are in the reciprocal axes of the conventional cell.", "The remaining notes are on the crystal's structure and ground state.", "r²SCAN can choose the wrong magnetic order, or give one to a crystal that really has none."], "caution": "The crystal's structure or ground state is in some doubt; see the notes after the results.", "values": {"band_gap_eV": 2.02, "gap_type": "indirect", "valence_top_at": "zone-boundary point k = (1, 0, −1)", "conduction_bottom_at": "near k = (0, 0.49, 0)", "least_direct_gap_eV": 2.25, "least_direct_gap_at": "near k = (0, 0.67, 0)", "sizes_of_the_largest_moments_within_atomic_spheres_μB": {"O": 0.32}}, "structure": {"cell": {"a": 8.205, "b": 4.451, "c": 8.262, "beta": 121.33}, "sites": [["Cs", "2a", 0, 0, 0], ["Rb", "2d", 0, 0.5, 0.5], ["O", "4i", 0.1918, 0, 0.7774], ["O", "4i", 0.2864, 0, 0.6866]], "relaxed_in": "r²SCAN", "starting_structure": "a calculated one from the Alexandria database"}, "ground_state": {"method": "r²SCAN", "program": "dft", "energy_above_hull_meV_per_atom": 2, "band_gap_eV": 0.27, "magnetic_order": "ferromagnetic"}, "notes_on_the_results": {"notes": ["Both edges belong to the minority spin.", "The remaining notes are on the crystal's structure and ground state.", "The gap depends on the magnetic order: on the k-points of the final runs in r²SCAN, an order with opposed spins at +2.6 meV per O has a gap about 0.3 eV wider than the given order's."]}, "run_times": {"this_property": ["HSE06 single point with band energies, 2 runs (6 atoms, 64 k-points, bands at 7 k-points, spin-polarised): 13 to 16 s each on 16 vCPUs (Intel Xeon)."]}}